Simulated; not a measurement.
{"material": "amorphous SiO₂/largely crystalline HfO₂ with an oxide layer of 75% Pa and 25% In", "family": "dipole layers between amorphous silica and largely crystalline hafnia", "design": {"dopant": "In", "codopant": "Pa", "share": 75}, "added_cations_1e14_per_cm2": {"In": 1.81, "Pa": 5.44}, "method": "Learned potentials made this structure. NEP89 quenched the two films, and PET-MAD relaxed them, and then, with every mass set to 25 u, melted the middle of the stack at 5000 K, held it at 3200 K for 4.5 ps, cooled it to 1400 K in 9 ps and then to 100 K, and relaxed it. r²SCAN at 500 eV (PAW, Γ point, dipole correction) then relaxed it for up to 12 steps, towards 0.12 eV/Å. Atoms tagged 0 stayed where the potentials put them, and those tagged 2 moved as one body. The undoped stacks' and crystalline oxides' values were calculated beforehand in the DFT code, with the same PAW files. A threshold shift is the vacuum step of a blank, which is the same stack with a layer of HfO₂, less this stack's.", "check_against_measurements": "This method missed its check: for six elements, differences between mean shifts were 0.32 V off, where 0.25 was allowed and predicting no change gives 0.44. That supports a large change's direction, and not its size. The other quantities are unchecked. No measured shift was compared for In. No measured shift was compared for Pa.", "limits": "There is no silicon channel, gate metal or fixed charge, and the layer was put at the interface by hand. The potentials have no explicit long-range electrostatics. PET-MAD's energies favour large dipoles more than r²SCAN's do, so it probably exaggerates differences between layers. The slab's free faces can set its gap. The melt's height is fixed by an assumed volume for each oxide, which the added thickness mostly repeats.", "note": "This is one small glass. Its step scatters from glass to glass by 0.6 to 1.2 V, depending on the layer, so only the mean of many is a prediction. A state's shares are as the DFT code divides it among the atoms, and another division would give other shares.", "zero_of_the_shifts": "The blank only adds HfO₂ to HfO₂, which should shift nothing, yet its vacuum step lies 0.26 ± 0.05 V from that of the stack with no layer, for an unknown cause. So the zero of these shifts is unsure by about that much, and those from the blank were mostly more negative than the measured ones. This layer's mean shift is negative from the blank and positive from the stack with no layer, so the calculation doesn't show which way it moves a threshold.", "threshold_shift_of_all_cells_V": {"mean": -0.176, "standard_error": 0.06, "cells": 127, "mean_from_the_stack_with_no_layer": 0.085}, "r2SCAN": {"vacuum_step_hafnia_less_silica_eV": -1.682, "slab_gap_eV": 2.853, "highest_filled_state_shares": {"Si": 0.01, "O": 0.95, "Hf": 0.03, "In": 0.01, "Pa": 0.0}, "lowest_empty_state_shares": {"Si": 0.0, "O": 0.1, "Hf": 0.01, "In": 0.0, "Pa": 0.89}, "threshold_shift_V": -0.4, "largest_force_left_eV_per_angstrom": 0.095, "dopants": {"In": {"effective_coordination_number": 4.85, "oxygen_bond_angstrom": 2.145, "share_of_its_oxygens_on_Si": 0.27, "share_of_its_oxygens_on_Hf": 0.82}, "Pa": {"effective_coordination_number": 5.16, "oxygen_bond_angstrom": 2.17, "share_of_its_oxygens_on_Si": 0.35, "share_of_its_oxygens_on_Hf": 0.62}}, "Si_O_Si_bridges": 39, "oxygens_on_one_Si": 18, "O_O_bonds": 0}, "structure_from_the_learned_potentials": {"cell_angstrom": [10.5, 10.5, 30.0], "elements": "Si Si Si O O Si O Si O O O O O Si O Si O Si O O O Si O O Si O O O O O Si Si Si O Si Si O Si O O O O Si O Si O O O O O Si Si O O O Si Si O O O Si O O Si O O O O O O O O Hf O O O Hf O O O O O O O O O O O Hf Hf O O O O Hf O Hf Hf Hf Hf Hf O O O O Hf O Hf O Hf Hf O O O O Hf O O Hf O Hf Hf Hf O O Hf Hf O Hf Hf O O O O Hf O O O O O O O O O In Pa O O O O O Pa Pa O O O Pa O Pa O Pa In O O O O O O O O", "tags": "10000010011110101010001000001111110011000001101000111111111011110110100012221221221222211111122111212121121212221121112221122111221221211122122111111111111111111111111111", "positions_angstrom": [[4.094, 4.915, 11.63], [4.351, 6.326, 8.984], [2.448, 8.462, 8.135], [2.838, 4.144, 6.295], [7.627, 9.33, 5.437], [5.653, 1.527, 7.884], [5.145, 0.746, 9.194], [7.677, 0.293, 6.132], [6.146, 0.677, 6.565], [9.823, 2.541, 12.196], [7.536, 8.355, 12.013], [3.993, 6.135, 10.551], [2.877, 5.119, 12.689], [7.079, 5.138, 6.238], [0.324, 8.459, 13.338], [1.261, 4.443, 6.545], [1.337, 3.383, 10.436], [0.442, 7.311, 6.486], [4.074, 9.551, 11.003], [1.574, 8.473, 6.752], [0.241, 3.421, 5.744], [9.214, 2.897, 6.06], [3.55, 5.501, 17.129], [8.537, 1.519, 5.401], [8.112, 7.9, 6.067], [5.745, 7.101, 8.826], [7.882, 7.853, 7.688], [10.353, 6.924, 7.937], [9.388, 3.992, 10.029], [7.703, 9.573, 14.364], [0.232, 7.336, 9.487], [6.814, 8.551, 13.468], [8.55, 7.31, 11.352], [0.652, 5.937, 10.251], [7.291, 6.694, 8.677], [4.309, 4.074, 6.974], [9.241, 7.29, 15.392], [1.674, 9.158, 17.374], [3.362, 9.729, 8.483], [4.557, 2.524, 7.286], [8.149, 4.062, 5.676], [8.451, 0.153, 7.55], [8.473, 1.536, 8.418], [9.698, 8.076, 10.472], [3.824, 0.052, 9.79], [7.405, 5.312, 7.829], [1.467, 8.357, 9.418], [3.285, 7.091, 8.049], [7.002, 2.208, 8.488], [9.685, 7.836, 5.633], [10.212, 3.518, 17.268], [6.419, 3.438, 12.685], [7.861, 6.454, 10.147], [3.888, 3.455, 10.919], [7.257, 1.561, 17.348], [8.854, 2.722, 10.949], [3.842, 9.242, 12.602], [8.964, 1.419, 9.947], [8.939, 10.013, 16.781], [4.376, 4.826, 8.408], [2.554, 2.554, 11.03], [5.575, 4.793, 12.274], [3.086, 10.401, 13.378], [0.404, 4.407, 9.668], [0.984, 4.418, 8.165], [2.749, 1.179, 10.224], [5.348, 9.129, 13.185], [9.368, 2.627, 7.658], [6.648, 7.113, 14.252], [7.318, 6.586, 5.503], [1.026, 5.926, 5.907], [5.529, 4.662, 6.048], [0.947, 9.708, 20.436], [3.878, 6.453, 22.776], [6.365, 1.207, 24.536], [3.878, 9.953, 22.778], [9.453, 6.204, 20.058], [6.408, 6.454, 22.579], [1.161, 6.449, 22.6], [7.755, 1.468, 20.224], [6.364, 4.705, 24.533], [3.566, 1.199, 24.596], [6.559, 5.298, 16.091], [8.805, 8.201, 24.599], [1.12, 4.7, 24.556], [6.365, 8.21, 24.529], [9.135, 2.946, 22.784], [9.768, 9.659, 19.222], [6.047, 10.127, 20.289], [2.206, 1.492, 16.963], [2.832, 8.044, 17.469], [0.833, 4.554, 16.877], [7.885, 7.516, 19.958], [6.407, 9.96, 22.575], [2.417, 6.45, 24.179], [5.492, 2.342, 13.381], [2.225, 6.615, 20.67], [1.012, 3.137, 20.328], [10.252, 1.198, 23.079], [7.333, 4.717, 17.871], [7.658, 9.951, 24.164], [2.482, 4.446, 20.616], [1.162, 9.951, 22.598], [0.109, 1.956, 16.952], [2.337, 2.706, 18.643], [2.417, 2.949, 24.179], [9.944, 3.321, 18.888], [10.25, 4.698, 23.082], [10.434, 7.935, 20.986], [7.658, 6.451, 24.166], [2.417, 9.95, 24.18], [9.134, 9.949, 22.782], [2.082, 2.434, 15.198], [2.509, 8.557, 20.631], [6.41, 2.949, 22.576], [6.465, 3.02, 20.501], [4.919, 10.286, 18.621], [7.685, 4.8, 20.017], [7.658, 2.948, 24.165], [3.565, 8.2, 24.595], [4.996, 4.703, 23.06], [1.665, 6.341, 17.101], [6.016, 6.496, 20.348], [1.162, 2.945, 22.597], [3.88, 2.952, 22.78], [8.617, 8.268, 17.978], [0.54, 2.686, 13.732], [0.946, 6.291, 19.152], [4.995, 8.204, 23.058], [4.998, 1.203, 23.059], [7.352, 9.82, 18.786], [1.121, 8.202, 24.556], [8.804, 4.698, 24.597], [6.061, 6.243, 18.338], [10.251, 8.201, 23.081], [5.276, 4.636, 21.018], [5.374, 8.336, 20.935], [8.916, 6.187, 18.075], [1.122, 1.202, 24.556], [8.808, 1.197, 24.598], [4.733, 8.904, 15.894], [9.135, 6.45, 22.787], [3.564, 4.702, 24.594], [3.984, 6.386, 19.769], [3.739, 1.658, 14.113], [5.189, 6.974, 16.374], [10.314, 4.659, 21.043], [7.559, 3.982, 13.743], [7.31, 2.94, 11.412], [8.787, 3.926, 16.587], [5.216, 1.365, 20.918], [9.92, 9.515, 14.877], [5.906, 10.448, 16.826], [2.99, 7.859, 12.728], [0.349, 1.216, 20.792], [9.161, 6.363, 12.513], [1.353, 6.583, 13.149], [0.065, 4.655, 14.043], [8.463, 5.607, 14.565], [10.206, 0.95, 14.35], [8.923, 0.971, 18.494], [3.817, 4.351, 18.95], [4.184, 1.228, 16.274], [2.192, 2.345, 12.596], [0.339, 8.177, 17.278], [1.593, 10.154, 16.087], [1.817, 6.708, 15.13], [6.902, 8.229, 16.912], [5.762, 3.493, 18.632], [1.75, 10.318, 18.545]]}, "structure_after_r2SCAN": {"cell_angstrom": [10.5, 10.5, 30.0], "elements": "Si Si Si O O Si O Si O O O O O Si O Si O Si O O O Si O O Si O O O O O Si Si Si O Si Si O Si O O O O Si O Si O O O O O Si Si O O O Si Si O O O Si O O Si O O O O O O O O Hf O O O Hf O O O O O O O O O O O Hf Hf O O O O Hf O Hf Hf Hf Hf Hf O O O O Hf O Hf O Hf Hf O O O O Hf O O Hf O Hf Hf Hf O O Hf Hf O Hf Hf O O O O Hf O O O O O O O O O In Pa O O O O O Pa Pa O O O Pa O Pa O Pa In O O O O O O O O", "tags": "10000010011110101010001000001111110011000001101000111111111011110110100012221221221222211111122111212121121212221121112221122111221221211122122111111111111111111111111111", "positions_angstrom": [[4.169, 4.903, 11.622], [4.351, 6.326, 8.984], [2.448, 8.462, 8.135], [2.838, 4.144, 6.295], [7.627, 9.33, 5.437], [5.653, 1.527, 7.884], [5.182, 0.72, 9.188], [7.677, 0.293, 6.132], [6.146, 0.677, 6.565], [9.921, 2.539, 12.211], [7.628, 8.342, 12.06], [4.021, 6.124, 10.556], [2.966, 5.123, 12.701], [7.079, 5.138, 6.238], [0.475, 8.471, 13.349], [1.261, 4.443, 6.545], [1.431, 3.392, 10.434], [0.442, 7.311, 6.486], [4.17, 9.53, 10.994], [1.574, 8.473, 6.752], [0.241, 3.421, 5.744], [9.214, 2.897, 6.06], [3.876, 5.616, 17.142], [8.537, 1.519, 5.401], [8.112, 7.9, 6.067], [5.745, 7.101, 8.826], [7.882, 7.853, 7.688], [10.353, 6.924, 7.937], [9.461, 3.994, 10.056], [7.861, 9.6, 14.391], [0.259, 7.32, 9.48], [6.939, 8.581, 13.516], [8.596, 7.279, 11.352], [0.716, 5.937, 10.249], [7.291, 6.694, 8.677], [4.309, 4.074, 6.974], [9.445, 7.305, 15.349], [1.945, 9.232, 17.342], [3.362, 9.729, 8.483], [4.557, 2.524, 7.286], [8.149, 4.062, 5.676], [8.451, 0.153, 7.55], [8.473, 1.536, 8.418], [9.734, 8.051, 10.481], [3.869, 0.028, 9.784], [7.405, 5.312, 7.829], [1.477, 8.355, 9.421], [3.285, 7.091, 8.049], [7.002, 2.208, 8.488], [9.685, 7.836, 5.633], [10.544, 3.6, 17.303], [6.524, 3.478, 12.693], [7.861, 6.457, 10.156], [3.974, 3.441, 10.923], [7.625, 1.655, 17.409], [8.94, 2.714, 10.96], [3.974, 9.236, 12.593], [8.995, 1.421, 9.947], [9.22, 10.072, 16.797], [4.376, 4.826, 8.408], [2.637, 2.54, 11.024], [5.646, 4.813, 12.282], [3.228, 10.394, 13.375], [0.47, 4.403, 9.679], [0.984, 4.418, 8.165], [2.804, 1.159, 10.23], [5.467, 9.125, 13.211], [9.368, 2.627, 7.658], [6.783, 7.157, 14.344], [7.318, 6.586, 5.503], [1.026, 5.926, 5.907], [5.529, 4.662, 6.048], [1.295, 9.802, 20.457], [4.269, 6.57, 22.816], [6.756, 1.324, 24.575], [4.269, 10.07, 22.818], [9.811, 6.313, 20.13], [6.799, 6.571, 22.618], [1.552, 6.566, 22.639], [8.095, 1.571, 20.254], [6.755, 4.822, 24.572], [3.957, 1.317, 24.636], [6.919, 5.381, 16.159], [9.196, 8.318, 24.638], [1.511, 4.817, 24.595], [6.756, 8.327, 24.568], [9.526, 3.064, 22.824], [10.096, 9.745, 19.248], [6.395, 10.252, 20.318], [2.5, 1.546, 16.97], [3.112, 8.128, 17.422], [1.214, 4.591, 16.954], [8.226, 7.626, 19.998], [6.798, 10.077, 22.614], [2.808, 6.568, 24.219], [5.623, 2.358, 13.38], [2.592, 6.702, 20.704], [1.367, 3.232, 20.351], [10.643, 1.315, 23.118], [7.704, 4.813, 17.95], [8.049, 10.069, 24.203], [2.847, 4.539, 20.622], [1.553, 10.069, 22.638], [0.381, 2.026, 16.991], [2.662, 2.763, 18.662], [2.808, 3.066, 24.218], [10.252, 3.402, 18.923], [10.64, 4.815, 23.121], [10.783, 8.046, 21.023], [8.049, 6.568, 24.205], [2.808, 10.068, 24.219], [9.525, 10.066, 22.822], [2.278, 2.457, 15.192], [2.846, 8.648, 20.64], [6.8, 3.067, 22.616], [6.817, 3.123, 20.553], [5.275, 10.419, 18.652], [8.053, 4.9, 20.072], [8.049, 3.065, 24.205], [3.956, 8.318, 24.635], [5.387, 4.82, 23.099], [1.955, 6.422, 17.124], [6.349, 6.608, 20.387], [1.553, 3.062, 22.636], [4.271, 3.069, 22.82], [8.929, 8.35, 18.05], [0.669, 2.68, 13.733], [1.3, 6.396, 19.185], [5.386, 8.322, 23.097], [5.388, 1.32, 23.098], [7.688, 9.946, 18.803], [1.512, 8.319, 24.596], [9.195, 4.815, 24.636], [6.412, 6.329, 18.374], [10.642, 8.318, 23.121], [5.641, 4.747, 21.058], [5.74, 8.458, 20.966], [9.278, 6.288, 18.146], [1.512, 1.319, 24.596], [9.198, 1.314, 24.637], [5.078, 9.007, 15.972], [9.526, 6.567, 22.826], [3.955, 4.819, 24.634], [4.342, 6.493, 19.791], [3.892, 1.638, 14.111], [5.549, 7.034, 16.42], [10.702, 4.77, 21.079], [7.641, 4.042, 13.766], [7.406, 2.963, 11.433], [9.139, 4.062, 16.612], [5.564, 1.482, 20.964], [10.105, 9.529, 14.898], [6.259, 10.514, 16.853], [3.123, 7.848, 12.718], [0.707, 1.318, 20.797], [9.223, 6.34, 12.512], [1.5, 6.601, 13.169], [0.214, 4.66, 14.055], [8.659, 5.604, 14.57], [10.35, 0.972, 14.386], [9.277, 1.06, 18.535], [4.158, 4.439, 18.945], [4.458, 1.246, 16.279], [2.295, 2.32, 12.592], [0.608, 8.248, 17.272], [1.812, 10.229, 16.067], [1.937, 6.752, 15.139], [7.186, 8.318, 16.999], [6.12, 3.6, 18.681], [2.041, 10.385, 18.524]]}, "run_times": ["melt and quench of 2 cells with the learned potential PET-MAD, 64 runs (170 atoms): 4,447 to 6,312 s each on 4 vCPUs (AMD EPYC).", "r²SCAN relaxation, 128 runs (170 atoms): 335 to 3,341 s each on 16 vCPUs (AMD EPYC, Intel Xeon).", "HSE06 single point, 4 runs (170 atoms): 583 to 734 s each on 16 vCPUs (AMD EPYC)."]}